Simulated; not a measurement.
{"series": "Exchange of hydroxide, oxide or water for C₃H₄O₄, to give M(IV) with 2 × malonate, at a net charge of −2", "what_changes": "the element M", "about": "These values are gathered from the members' own records, and the series may have further members that aren't given here. A pair of members is compared in the methods that have both. The methods disagree on it if two put it in opposite orders, each by more than any stated margin, and it's otherwise too close to tell if one is within that margin. Signs are counted likewise. A percentage is null where the mean size is within the margin. Agreement between methods doesn't show that they're right.", "quantities": [{"quantity": "log₁₀ K of exchange, with 12 outer waters", "methods_and_checks": ["Single points in def2-TZVPD and SMD water, with any CCSD(T) in a local approximation (DLPNO) and near its basis limit, on B3LYP-D4's structures and vibrations of the lowest forms that a learned potential proposed, at 25 °C. Any CCSD(T) has ωB97M-V's outer waters. All methods share their arrangements, which scatter by about 6 kJ/mol a solute, so small differences between members may be chance. We found too few measured constants of this sort to check it. As a rough guide, this is the check of our binding constants. Against 553 binding constants that were measured, or follow from measured constants, ωB97M-V's values with 12 outer waters were 2.5 powers of ten off on average (50% of their mean size), with a mean error of +1.8."], "members": [{"member": "Si", "note": "[Si(C₃H₂O₄)(OH)₄]²⁻ + C₃H₄O₄ ⇌ [Si(C₃H₂O₄)₂(OH)₂]²⁻ + 2 H₂O. Its record lists a doubt.", "ωB97M-V": 7.8, "PBE0-D3(BJ)": 6.6, "r²SCAN-D4": 5.9, "CCSD(T)": 7.2}, {"member": "Ti", "note": "[TiO(C₃H₂O₄)(OH)₂]²⁻ + C₃H₄O₄ ⇌ [Ti(C₃H₂O₄)₂(OH)₂]²⁻ + H₂O.", "ωB97M-V": 10.6, "PBE0-D3(BJ)": 9.7, "r²SCAN-D4": 10.3}, {"member": "Ge", "note": "[Ge(C₃H₂O₄)(OH)₄]²⁻ + C₃H₄O₄ ⇌ [Ge(C₃H₂O₄)₂(OH)₂]²⁻ + 2 H₂O. Its record lists a doubt.", "ωB97M-V": 8.4, "PBE0-D3(BJ)": 8.5, "r²SCAN-D4": 8.7}, {"member": "Hf", "note": "[Hf(C₃H₂O₄)(OH)₄]²⁻ + C₃H₄O₄ ⇌ [Hf(C₃H₂O₄)₂(OH)₂]²⁻ + 2 H₂O.", "ωB97M-V": 9.3, "PBE0-D3(BJ)": 9.2, "r²SCAN-D4": 7.6}], "agreement": {"margin": 0.5, "all methods": {"on_each_member's_sign": {"agree": 4, "disagree": 0}, "on_each_pair's_order": {"agree": 4, "disagree": 1, "too_close_to_tell": 1}}, "PBE0-D3(BJ) against ωB97M-V": {"on_each_member's_sign": {"agree": 4, "disagree": 0}, "on_each_pair's_order": {"agree": 5, "disagree": 0, "too_close_to_tell": 1}, "mean_difference": -0.525, "mean_absolute_difference_as_percent_of_the_mean_size": 6.4, "mean_absolute_difference_in_changes_between_members_as_percent_of_their_mean_size": 50.5}, "r²SCAN-D4 against ωB97M-V": {"on_each_member's_sign": {"agree": 4, "disagree": 0}, "on_each_pair's_order": {"agree": 5, "disagree": 1}, "mean_difference": -0.9, "mean_absolute_difference_as_percent_of_the_mean_size": 11.6, "mean_absolute_difference_in_changes_between_members_as_percent_of_their_mean_size": 86.0}}}, {"quantity": "log₁₀ K of exchange, with no outer waters", "methods_and_checks": ["Single points in def2-TZVPD and SMD water, with any CCSD(T) in a local approximation (DLPNO) and near its basis limit, on B3LYP-D4's structures and vibrations of the lowest forms that a learned potential proposed, at 25 °C. Each species' form was chosen by ωB97M-V, allowing for outer waters, and so needn't be its lowest without them, or in another method. We found too few measured constants of this sort to check it. As a rough guide, this is the check of our binding constants. Against 553 binding constants that were measured, or follow from measured constants, ωB97M-V's values with no outer waters were 9.3 powers of ten off on average (185% of their mean size), with a mean error of +9.3."], "members": [{"member": "Si", "note": "[Si(C₃H₂O₄)(OH)₄]²⁻ + C₃H₄O₄ ⇌ [Si(C₃H₂O₄)₂(OH)₂]²⁻ + 2 H₂O. Its record lists a doubt.", "ωB97M-V": 6.6, "PBE0-D3(BJ)": 6.2, "r²SCAN-D4": 5.7, "LC-ωPBE-D3(BJ)": 8.0, "CCSD(T)": 6.0}, {"member": "Ti", "note": "[TiO(C₃H₂O₄)(OH)₂]²⁻ + C₃H₄O₄ ⇌ [Ti(C₃H₂O₄)₂(OH)₂]²⁻ + H₂O.", "ωB97M-V": 13.2, "PBE0-D3(BJ)": 13.6, "r²SCAN-D4": 14.8, "LC-ωPBE-D3(BJ)": 12.8}, {"member": "Ge", "note": "[Ge(C₃H₂O₄)(OH)₄]²⁻ + C₃H₄O₄ ⇌ [Ge(C₃H₂O₄)₂(OH)₂]²⁻ + 2 H₂O. Its record lists a doubt.", "ωB97M-V": 9.8, "PBE0-D3(BJ)": 9.2, "r²SCAN-D4": 9.7, "LC-ωPBE-D3(BJ)": 10.4}, {"member": "Hf", "note": "[Hf(C₃H₂O₄)(OH)₄]²⁻ + C₃H₄O₄ ⇌ [Hf(C₃H₂O₄)₂(OH)₂]²⁻ + 2 H₂O.", "ωB97M-V": 15.0, "PBE0-D3(BJ)": 15.9, "r²SCAN-D4": 15.1, "LC-ωPBE-D3(BJ)": 15.9}], "agreement": {"margin": 0.5, "all methods": {"on_each_member's_sign": {"agree": 4, "disagree": 0}, "on_each_pair's_order": {"agree": 5, "disagree": 0, "too_close_to_tell": 1}}, "PBE0-D3(BJ) against ωB97M-V": {"on_each_member's_sign": {"agree": 4, "disagree": 0}, "on_each_pair's_order": {"agree": 6, "disagree": 0}, "mean_difference": 0.075, "mean_absolute_difference_as_percent_of_the_mean_size": 5.2, "mean_absolute_difference_in_changes_between_members_as_percent_of_their_mean_size": 18.5}, "r²SCAN-D4 against ωB97M-V": {"on_each_member's_sign": {"agree": 4, "disagree": 0}, "on_each_pair's_order": {"agree": 5, "disagree": 0, "too_close_to_tell": 1}, "mean_difference": 0.175, "mean_absolute_difference_as_percent_of_the_mean_size": 6.1, "mean_absolute_difference_in_changes_between_members_as_percent_of_their_mean_size": 26.9}, "LC-ωPBE-D3(BJ) against ωB97M-V": {"on_each_member's_sign": {"agree": 4, "disagree": 0}, "on_each_pair's_order": {"agree": 6, "disagree": 0}, "mean_difference": 0.625, "mean_absolute_difference_as_percent_of_the_mean_size": 7.4, "mean_absolute_difference_in_changes_between_members_as_percent_of_their_mean_size": 19.9}}}, {"quantity": "the product's shortest bond from the centre to that ligand, in Å", "methods_and_checks": ["B3LYP-D4 in C-PCM water, with no outer waters. Each species' form was chosen by ωB97M-V, allowing for outer waters, and so needn't be its lowest without them, or in another method."], "members": [{"member": "Si", "note": "In [Si(C₃H₂O₄)₂(OH)₂]²⁻.", "B3LYP-D4": 1.819}, {"member": "Ti", "note": "In [Ti(C₃H₂O₄)₂(OH)₂]²⁻.", "B3LYP-D4": 1.995}, {"member": "Ge", "note": "In [Ge(C₃H₂O₄)₂(OH)₂]²⁻.", "B3LYP-D4": 1.941}, {"member": "Hf", "note": "In [Hf(C₃H₂O₄)₂(OH)₂]²⁻.", "B3LYP-D4": 2.129}]}]}